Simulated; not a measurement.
{"material": "Ni(111) on Sc₂O₃(110) (bixbyite structure)", "family": "metal films on oxides and halides", "design": {"metal": "Ni(111)", "substrate": "Sc2O3(110)"}, "interface": "Ni(111) on Sc₂O₃(110) (bixbyite structure)", "metal_structure": "fcc", "model": "A clean film on a clean face, at 0 K. It is strained to a common cell with at least six of its atoms to a layer, and never to a smaller one or a multiple of that, even where the two lattices match, so it usually meets the face at many different sites. The work of adhesion is the work to part them, or twice the metal's surface energy if that is less. The contact angle follows from it by the Young–Dupré equation.", "method": "r²SCAN+rVV10 with PAW at 450 eV, in the DFT code. The learned potential PET-MAD searched for the face's reconstruction and the film's placing, and DFT relaxed the lowest that it found, with the ceramic's lower half held and the film's outer layers rigid. There is no dipole correction. Each material's crystal and surface energy, and an insulator's band edges, were calculated once beforehand, and aren't among this design's timed runs.", "check_against_measurements": {"summary": "The work of adhesion was compared with published wetting, mostly read at second hand (Harding 1970, Ogino 1973, Li 1992, Gladkikh 2015, and others). Nearly all is of liquid drops, whose works were divided by 0.78, the median ratio of the liquids' measured tensions to the calculated surface energies. On 46 pairs, changes were 0.73 J/m² off, against 0.84 for predicting none, but changes of substrate alone were no better than predicting none, and Fe, Co and Ni on silica came out about 1 J/m² too low. So the least change is supported only for a change of metal. A single contact angle, fitted to all pairs, does better, at 0.60. Pairs that reacted in the laboratory were left out, though some are allowed here, such as Ti on MgO. The angle was not scored, and the height and the barrier are unchecked. Three pairs that were found later, on Y₂O₃ and BaTiO₃, were missed by 0.4 to 0.6 J/m², and leave those figures nearly as they are. Only 16 of the listed crystals were compared, so the rest are unchecked, as are films of Sb, Bi and compounds.", "properties": {"work of adhesion": {"bar": "missed, with an error in a change of 0.73 J/m² where at most 0.45 was allowed, and 73% of signs right where 80% were needed", "least_change_taken_as_resolved": "0.8 J/m²"}}, "failed": {"a work of adhesion's change between two substrates": "an error in a change of 0.68 J/m², against a bar of 0.45 and 0.60 for predicting no change"}}, "warnings": ["The pair was screened for reactions by a potential with no spin, which can miss this metal's."], "work_of_adhesion_J_per_m2": 1.41, "work_to_part_J_per_m2": 1.41, "work_to_part_before_sides_relax_J_per_m2": 1.94, "work_to_part_by_PET_MAD_J_per_m2": 1.1, "given_back_as_sides_relax_J_per_m2": {"film": 0.3, "ceramic": 0.24}, "contact_angle_degrees": 116, "metal_surface_energy_J_per_m2": 2.47, "ceramic_surface_energy_mean_of_both_faces_J_per_m2": 1.65, "first_layer_above_highest_ceramic_atom_angstrom": 1.74, "first_layer_to_nearest_ceramic_atom": {"Ni–Sc": {"least_angstrom": 2.51, "mean_angstrom": 2.88, "film_atoms": 26, "film_atoms_near_the_least": 12, "near_means_within_angstrom": 0.35}, "Ni–O": {"least_angstrom": 1.95, "mean_angstrom": 2.6, "film_atoms": 26, "film_atoms_near_the_least": 12, "near_means_within_angstrom": 0.35}}, "in_the_top_angstrom_of_a_cell_of_the_bare_face": "6 O and 4 Sc", "area_angstrom2": 136.2, "film_principal_strains": [0.0259, -0.0188], "angle_as_laid_between_film_shortest_in_plane_bond_and_face_shortest_repeat_degrees": 22.0, "k_mesh": [3, 2, 1], "electron_barrier_with_HSE06_edges_eV": 2.37, "ceramic_HSE06_gap_on_its_mesh_eV": 5.7, "barrier_range_over_the_middle_atoms_eV": 0.33, "barrier_definition": "The bulk's HSE06 conduction edge, lined up on the electrostatic potential at the slab's middle atoms, less the slab's r²SCAN+rVV10 Fermi level. The range is the span of those atoms' line-ups. That span is between single sites of a thin, relaxed slab, and isn't the mean's error. In 173 test designs the innermost atoms alone moved the mean by at most about 0.25 eV.", "bulk_HSE06_and_r2SCAN_edges_seconds_on_16_CPUs": 738, "structure_relaxed_by_PET_MAD": {"cell_angstrom": [[8.498, 0.0, 0.0], [2.833, 16.025, 0.0], [0.0, 0.0, 31.464]], "elements": ["Sc", "Sc", "O", "O", "O", "O", "O", "O", "Sc", "Sc", "Sc", "Sc", "O", "O", "O", "O", "O", "O", "Sc", "Sc", "O", "O", "Sc", "Sc", "O", "O", "O", "O", "Sc", "Sc", "Sc", "Sc", "O", "O", "O", "O", "Sc", "Sc", "O", "O", "Sc", "Sc", "O", "O", "O", "O", "O", "O", "Sc", "Sc", "Sc", "Sc", "O", "O", "O", "O", "O", "O", "Sc", "Sc", "O", "O", "Sc", "Sc", "O", "O", "O", "O", "Sc", "Sc", "Sc", "Sc", "O", "O", "O", "O", "Sc", "Sc", "O", "O", "Sc", "Sc", "O", "O", "O", "O", "O", "O", "Sc", "Sc", "Sc", "Sc", "O", "O", "O", "O", "O", "O", "Sc", "Sc", "O", "O", "Sc", "Sc", "O", "O", "O", "O", "Sc", "Sc", "Sc", "Sc", "O", "O", "O", "O", "Sc", "Sc", "O", "O", "Sc", "Sc", "O", "O", "O", "O", "O", "O", "Sc", "Sc", "Sc", "Sc", "O", "O", "O", "O", "O", "O", "Sc", "Sc", "O", "O", "Sc", "Sc", "O", "O", "O", "O", "Sc", "Sc", "Sc", "Sc", "O", "O", "O", "O", "Sc", "Sc", "O", "O", "Ni", "Ni", "Ni", "Ni", "Ni", "Ni", "Ni", "Ni", "Ni", "Ni", "Ni", "Ni", "Ni", "Ni", "Ni", "Ni", "Ni", "Ni", "Ni", "Ni", "Ni", "Ni", "Ni", "Ni", "Ni", "Ni", "Ni", "Ni", "Ni", "Ni", "Ni", "Ni", "Ni", "Ni", "Ni", "Ni", "Ni", "Ni", "Ni", "Ni", "Ni", "Ni", "Ni", "Ni", "Ni", "Ni", "Ni", "Ni", "Ni", "Ni", "Ni", "Ni", "Ni", "Ni", "Ni", "Ni", "Ni", "Ni", "Ni", "Ni", "Ni", "Ni", "Ni", "Ni", "Ni", "Ni", "Ni", "Ni", "Ni", "Ni", "Ni", "Ni", "Ni", "Ni", "Ni", "Ni", "Ni", "Ni", "Ni", "Ni", "Ni", "Ni", "Ni", "Ni", "Ni", "Ni", "Ni", "Ni", "Ni", "Ni", "Ni", "Ni", "Ni", "Ni", "Ni", "Ni", "Ni", "Ni", "Ni", "Ni", "Ni", "Ni", "Ni", "Ni"], "positions_angstrom": [[1.056, 5.086, 5.617], [6.721, 13.098, 5.617], [5.356, 1.201, 5.5], [2.523, 9.213, 5.5], [4.778, 6.732, 5.508], [10.444, 14.744, 5.508], [8.932, 7.026, 5.58], [6.099, 15.039, 5.58], [4.031, 2.662, 5.794], [9.697, 10.674, 5.794], [6.845, 6.725, 5.796], [4.013, 14.737, 5.796], [0.856, 0.672, 5.874], [6.522, 8.684, 5.874], [7.66, 4.728, 5.83], [4.827, 12.741, 5.83], [2.112, 3.327, 5.669], [7.778, 11.339, 5.669], [7.277, 0.722, 5.96], [4.444, 8.734, 5.96], [4.845, 3.979, 7.0], [10.511, 11.991, 7.0], [1.596, 7.855, 7.01], [7.261, 15.867, 7.01], [2.138, 5.746, 7.156], [7.804, 13.758, 7.156], [7.808, 2.316, 7.304], [4.976, 10.328, 7.304], [4.238, 5.977, 7.326], [9.903, 13.99, 7.326], [1.361, 2.012, 7.245], [7.027, 10.024, 7.245], [3.474, 1.665, 7.42], [9.14, 9.677, 7.42], [6.303, 6.198, 7.683], [3.47, 14.211, 7.683], [6.873, 4.112, 7.621], [4.04, 12.124, 7.621], [3.655, 7.965, 7.674], [9.321, 15.977, 7.674], [4.021, 3.147, 8.888], [9.687, 11.16, 8.888], [0.818, 0.73, 8.933], [6.483, 8.743, 8.933], [9.319, 7.304, 8.915], [6.487, 15.316, 8.915], [1.894, 3.238, 8.996], [7.559, 11.25, 8.996], [1.614, 5.288, 9.134], [7.28, 13.3, 9.134], [7.296, 1.279, 9.107], [4.464, 9.291, 9.107], [8.089, 4.862, 9.195], [5.256, 12.874, 9.195], [3.776, 5.174, 9.267], [9.442, 13.186, 9.267], [6.062, 3.002, 9.269], [3.229, 11.015, 9.269], [7.292, 6.878, 9.362], [4.459, 14.89, 9.362], [6.336, 0.096, 10.507], [3.503, 8.108, 10.507], [1.61, 1.864, 10.559], [7.275, 9.876, 10.559], [3.761, 2.042, 10.587], [9.427, 10.054, 10.587], [6.078, 5.863, 10.77], [3.245, 13.876, 10.77], [7.081, 16.023, 10.808], [9.914, 8.01, 10.808], [7.076, 4.009, 10.836], [4.243, 12.021, 10.836], [8.086, 2.149, 10.91], [5.254, 10.161, 10.91], [1.897, 5.97, 11.083], [7.562, 13.982, 11.083], [4.046, 6.153, 11.085], [9.712, 14.165, 11.085], [7.829, 7.912, 11.157], [4.996, 15.924, 11.157], [6.884, 1.146, 12.319], [4.038, 9.163, 12.313], [8.075, 4.999, 12.429], [5.247, 13.004, 12.428], [1.906, 2.813, 12.41], [7.564, 10.827, 12.419], [6.077, 3.138, 12.492], [3.234, 11.154, 12.487], [6.875, 6.727, 12.568], [4.056, 14.736, 12.564], [4.047, 2.718, 12.573], [9.702, 10.731, 12.583], [3.761, 4.774, 12.677], [9.43, 12.788, 12.682], [4.849, 0.727, 12.73], [1.999, 8.744, 12.741], [4.84, 7.286, 12.75], [10.519, 15.297, 12.747], [1.612, 4.867, 12.826], [7.281, 12.882, 12.834], [4.884, 16.013, 13.99], [7.671, 8.008, 13.999], [7.28, 3.861, 14.058], [4.433, 11.877, 14.064], [7.811, 1.781, 14.082], [4.954, 9.805, 14.07], [2.162, 6.34, 14.262], [7.853, 14.345, 14.268], [1.416, 2.0, 14.263], [7.054, 10.013, 14.273], [4.24, 5.999, 14.302], [9.928, 14.019, 14.301], [6.324, 5.676, 14.409], [3.514, 13.697, 14.405], [3.51, 2.241, 14.595], [9.142, 10.256, 14.617], [4.062, 0.149, 14.529], [9.675, 8.156, 14.53], [0.826, 4.002, 14.617], [6.486, 12.028, 14.64], [6.828, 7.126, 15.834], [4.067, 15.156, 15.81], [3.655, 4.729, 15.972], [9.342, 12.758, 15.977], [6.443, 3.285, 15.912], [3.562, 11.295, 15.912], [4.692, 7.233, 15.95], [10.438, 15.264, 15.943], [7.28, 1.27, 16.07], [4.369, 9.265, 16.03], [1.617, 5.29, 16.078], [7.309, 13.297, 16.093], [5.234, 0.877, 16.171], [2.329, 8.877, 16.189], [0.97, 1.18, 16.148], [6.542, 9.172, 16.139], [8.856, 6.98, 16.211], [6.099, 15.008, 16.217], [4.442, 2.86, 16.373], [10.057, 10.867, 16.412], [9.155, 4.092, 17.36], [6.333, 12.097, 17.388], [4.428, 5.872, 17.544], [10.176, 13.912, 17.516], [6.513, 6.07, 17.656], [3.817, 14.108, 17.624], [3.289, 1.889, 17.82], [8.814, 9.835, 17.825], [7.14, 4.064, 17.684], [4.293, 12.062, 17.715], [7.016, 16.014, 17.705], [9.788, 7.978, 17.706], [2.427, 6.28, 17.882], [8.249, 14.402, 17.878], [7.645, 1.963, 17.991], [4.681, 9.927, 17.965], [1.232, 2.247, 17.824], [6.788, 10.21, 17.825], [5.031, 3.941, 18.281], [2.204, 11.977, 18.275], [8.552, 14.469, 19.791], [10.782, 15.681, 20.015], [10.823, 18.132, 19.885], [11.142, 20.678, 20.08], [11.27, 23.141, 20.049], [11.386, 25.602, 19.803], [8.524, 12.012, 20.077], [12.81, 14.464, 19.558], [12.942, 16.884, 20.089], [13.116, 19.434, 20.151], [13.363, 21.947, 19.748], [13.462, 24.371, 20.129], [13.502, 26.832, 19.902], [10.701, 13.189, 20.001], [14.976, 15.669, 20.147], [15.042, 18.077, 19.763], [15.341, 20.606, 19.94], [15.531, 23.144, 20.056], [15.635, 25.596, 19.798], [12.855, 12.032, 20.227], [8.696, 16.901, 20.042], [8.821, 19.436, 19.975], [9.172, 22.022, 19.728], [17.698, 24.38, 20.042], [17.744, 26.824, 20.226], [14.917, 13.225, 19.991], [7.894, 13.321, 21.959], [10.038, 14.507, 21.929], [10.184, 16.993, 21.981], [10.284, 19.444, 21.939], [10.417, 21.928, 21.968], [10.583, 24.43, 21.963], [10.68, 26.848, 22.028], [12.126, 13.331, 21.993], [12.232, 15.724, 21.977], [12.332, 18.222, 22.003], [12.522, 20.739, 22.003], [12.632, 23.147, 21.993], [12.728, 25.646, 21.95], [9.989, 12.054, 22.008], [14.261, 14.49, 21.979], [14.435, 17.033, 21.996], [14.584, 19.458, 21.977], [14.677, 21.903, 21.922], [14.836, 24.395, 22.005], [14.871, 26.805, 21.991], [8.003, 15.749, 21.986], [16.597, 18.225, 21.946], [16.764, 20.73, 21.942], [16.889, 23.136, 21.972], [16.943, 25.589, 22.015], [14.249, 12.078, 22.08], [7.156, 12.108, 23.963], [9.335, 13.341, 23.963], [9.444, 15.806, 23.963], [9.553, 18.271, 23.963], [9.662, 20.737, 23.963], [9.771, 23.202, 23.963], [9.88, 25.667, 23.963], [11.405, 12.108, 23.963], [11.514, 14.573, 23.963], [11.623, 17.039, 23.963], [11.732, 19.504, 23.963], [11.841, 21.969, 23.963], [11.95, 24.435, 23.963], [12.059, 26.9, 23.963], [13.584, 13.341, 23.963], [13.693, 15.806, 23.963], [13.802, 18.271, 23.963], [13.911, 20.737, 23.963], [14.02, 23.202, 23.963], [14.129, 25.667, 23.963], [15.763, 14.573, 23.963], [15.872, 17.039, 23.963], [15.981, 19.504, 23.963], [16.09, 21.969, 23.963], [16.199, 24.435, 23.963], [16.308, 26.9, 23.963], [8.681, 14.573, 25.964], [10.86, 15.806, 25.964], [10.969, 18.271, 25.964], [11.078, 20.737, 25.964], [11.187, 23.202, 25.964], [11.296, 25.667, 25.964], [8.572, 12.108, 25.964], [12.93, 14.573, 25.964], [13.039, 17.039, 25.964], [13.148, 19.504, 25.964], [13.257, 21.969, 25.964], [13.366, 24.435, 25.964], [13.475, 26.9, 25.964], [10.751, 13.341, 25.964], [15.109, 15.806, 25.964], [15.218, 18.271, 25.964], [15.327, 20.737, 25.964], [15.436, 23.202, 25.964], [15.545, 25.667, 25.964], [12.821, 12.108, 25.964], [8.79, 17.039, 25.964], [8.899, 19.504, 25.964], [9.008, 21.969, 25.964], [17.615, 24.435, 25.964], [17.724, 26.9, 25.964], [15.0, 13.341, 25.964]]}, "structure_relaxed_by_DFT": {"cell_angstrom": [[8.498, 0.0, 0.0], [2.833, 16.025, 0.0], [0.0, 0.0, 31.464]], "elements": ["Sc", "Sc", "O", "O", "O", "O", "O", "O", "Sc", "Sc", "Sc", "Sc", "O", "O", "O", "O", "O", "O", "Sc", "Sc", "O", "O", "Sc", "Sc", "O", "O", "O", "O", "Sc", "Sc", "Sc", "Sc", "O", "O", "O", "O", "Sc", "Sc", "O", "O", "Sc", "Sc", "O", "O", "O", "O", "O", "O", "Sc", "Sc", "Sc", "Sc", "O", "O", "O", "O", "O", "O", "Sc", "Sc", "O", "O", "Sc", "Sc", "O", "O", "O", "O", "Sc", "Sc", "Sc", "Sc", "O", "O", "O", "O", "Sc", "Sc", "O", "O", "Sc", "Sc", "O", "O", "O", "O", "O", "O", "Sc", "Sc", "Sc", "Sc", "O", "O", "O", "O", "O", "O", "Sc", "Sc", "O", "O", "Sc", "Sc", "O", "O", "O", "O", "Sc", "Sc", "Sc", "Sc", "O", "O", "O", "O", "Sc", "Sc", "O", "O", "Sc", "Sc", "O", "O", "O", "O", "O", "O", "Sc", "Sc", "Sc", "Sc", "O", "O", "O", "O", "O", "O", "Sc", "Sc", "O", "O", "Sc", "Sc", "O", "O", "O", "O", "Sc", "Sc", "Sc", "Sc", "O", "O", "O", "O", "Sc", "Sc", "O", "O", "Ni", "Ni", "Ni", "Ni", "Ni", "Ni", "Ni", "Ni", "Ni", "Ni", "Ni", "Ni", "Ni", "Ni", "Ni", "Ni", "Ni", "Ni", "Ni", "Ni", "Ni", "Ni", "Ni", "Ni", "Ni", "Ni", "Ni", "Ni", "Ni", "Ni", "Ni", "Ni", "Ni", "Ni", "Ni", "Ni", "Ni", "Ni", "Ni", "Ni", "Ni", "Ni", "Ni", "Ni", "Ni", "Ni", "Ni", "Ni", "Ni", "Ni", "Ni", "Ni", "Ni", "Ni", "Ni", "Ni", "Ni", "Ni", "Ni", "Ni", "Ni", "Ni", "Ni", "Ni", "Ni", "Ni", "Ni", "Ni", "Ni", "Ni", "Ni", "Ni", "Ni", "Ni", "Ni", "Ni", "Ni", "Ni", "Ni", "Ni", "Ni", "Ni", "Ni", "Ni", "Ni", "Ni", "Ni", "Ni", "Ni", "Ni", "Ni", "Ni", "Ni", "Ni", "Ni", "Ni", "Ni", "Ni", "Ni", "Ni", "Ni", "Ni", "Ni", "Ni"], "positions_angstrom": [[1.056, 5.086, 5.617], [6.721, 13.098, 5.617], [5.356, 1.201, 5.5], [2.523, 9.213, 5.5], [4.778, 6.732, 5.508], [10.444, 14.744, 5.508], [8.932, 7.026, 5.58], [6.099, 15.039, 5.58], [4.031, 2.662, 5.794], [9.697, 10.674, 5.794], [6.845, 6.725, 5.796], [4.013, 14.737, 5.796], [0.856, 0.672, 5.874], [6.522, 8.684, 5.874], [7.66, 4.728, 5.83], [4.827, 12.741, 5.83], [2.112, 3.327, 5.669], [7.778, 11.339, 5.669], [7.277, 0.722, 5.96], [4.444, 8.734, 5.96], [4.845, 3.979, 7.0], [10.511, 11.991, 7.0], [1.596, 7.855, 7.01], [7.261, 15.867, 7.01], [2.138, 5.746, 7.156], [7.804, 13.758, 7.156], [7.808, 2.316, 7.304], [4.976, 10.328, 7.304], [4.238, 5.977, 7.326], [9.903, 13.99, 7.326], [1.361, 2.012, 7.245], [7.027, 10.024, 7.245], [3.474, 1.665, 7.42], [9.14, 9.677, 7.42], [6.303, 6.198, 7.683], [3.47, 14.211, 7.683], [6.873, 4.112, 7.621], [4.04, 12.124, 7.621], [3.655, 7.965, 7.674], [9.321, 15.977, 7.674], [4.021, 3.147, 8.888], [9.687, 11.16, 8.888], [0.818, 0.73, 8.933], [6.483, 8.743, 8.933], [9.319, 7.304, 8.915], [6.487, 15.316, 8.915], [1.894, 3.238, 8.996], [7.559, 11.25, 8.996], [1.614, 5.288, 9.134], [7.28, 13.3, 9.134], [7.296, 1.279, 9.107], [4.464, 9.291, 9.107], [8.089, 4.862, 9.195], [5.256, 12.874, 9.195], [3.776, 5.174, 9.267], [9.442, 13.186, 9.267], [6.062, 3.002, 9.269], [3.229, 11.015, 9.269], [7.292, 6.878, 9.362], [4.459, 14.89, 9.362], [6.336, 0.096, 10.507], [3.503, 8.108, 10.507], [1.61, 1.864, 10.559], [7.275, 9.876, 10.559], [3.761, 2.042, 10.587], [9.427, 10.054, 10.587], [6.078, 5.863, 10.77], [3.245, 13.876, 10.77], [7.081, 16.023, 10.808], [9.914, 8.01, 10.808], [7.076, 4.009, 10.836], [4.243, 12.021, 10.836], [8.086, 2.149, 10.91], [5.254, 10.161, 10.91], [1.897, 5.97, 11.083], [7.562, 13.982, 11.083], [4.046, 6.153, 11.085], [9.712, 14.165, 11.085], [7.829, 7.912, 11.157], [4.996, 15.924, 11.157], [6.881, 1.145, 12.32], [4.032, 9.162, 12.314], [8.082, 4.999, 12.411], [5.251, 13.004, 12.413], [1.906, 2.809, 12.4], [7.56, 10.826, 12.408], [6.076, 3.139, 12.483], [3.23, 11.156, 12.476], [6.873, 6.722, 12.57], [4.055, 14.732, 12.567], [4.047, 2.715, 12.577], [9.699, 10.728, 12.588], [3.764, 4.769, 12.664], [9.43, 12.786, 12.671], [4.851, 0.722, 12.722], [1.999, 8.737, 12.733], [4.838, 7.285, 12.742], [10.517, 15.298, 12.739], [1.616, 4.864, 12.826], [7.281, 12.88, 12.838], [4.885, 16.011, 13.977], [7.667, 8.007, 13.983], [7.292, 3.858, 14.051], [4.438, 11.872, 14.059], [7.823, 1.777, 14.062], [4.96, 9.8, 14.047], [2.164, 6.339, 14.246], [7.849, 14.347, 14.258], [1.423, 1.999, 14.26], [7.054, 10.012, 14.271], [4.241, 5.995, 14.298], [9.924, 14.018, 14.295], [6.324, 5.668, 14.389], [3.512, 13.692, 14.386], [3.512, 2.24, 14.582], [9.138, 10.249, 14.598], [4.061, 0.15, 14.532], [9.67, 8.153, 14.532], [0.83, 3.999, 14.598], [6.484, 12.024, 14.628], [6.82, 7.123, 15.825], [4.066, 15.149, 15.801], [3.671, 4.722, 15.943], [9.344, 12.746, 15.933], [6.468, 3.284, 15.894], [3.558, 11.29, 15.88], [4.683, 7.23, 15.928], [10.434, 15.263, 15.921], [7.298, 1.275, 16.065], [4.366, 9.262, 16.015], [1.627, 5.296, 16.073], [7.31, 13.307, 16.103], [5.255, 0.873, 16.147], [2.326, 8.867, 16.175], [0.97, 1.174, 16.134], [6.535, 9.172, 16.125], [8.853, 6.983, 16.193], [6.099, 15.027, 16.211], [4.462, 2.86, 16.368], [10.051, 10.857, 16.409], [9.172, 4.052, 17.307], [6.316, 12.087, 17.358], [4.43, 5.864, 17.52], [10.173, 13.894, 17.474], [6.512, 6.033, 17.578], [3.812, 14.063, 17.555], [3.301, 1.878, 17.761], [8.794, 9.825, 17.772], [7.165, 4.062, 17.662], [4.275, 12.038, 17.695], [7.051, 16.015, 17.687], [9.788, 7.968, 17.694], [2.424, 6.267, 17.818], [8.244, 14.365, 17.819], [7.647, 1.964, 17.982], [4.663, 9.926, 17.92], [1.251, 2.222, 17.815], [6.768, 10.204, 17.82], [5.04, 3.928, 18.247], [2.17, 11.965, 18.219], [8.574, 14.459, 19.8], [10.792, 15.658, 20.036], [10.852, 18.132, 19.918], [11.107, 20.659, 20.107], [11.246, 23.127, 20.07], [11.367, 25.586, 19.831], [8.52, 12.002, 20.087], [12.832, 14.452, 19.544], [12.947, 16.875, 20.111], [13.1, 19.417, 20.15], [13.329, 21.934, 19.756], [13.442, 24.36, 20.148], [13.501, 26.82, 19.922], [10.71, 13.175, 20.009], [14.983, 15.659, 20.151], [15.068, 18.08, 19.785], [15.329, 20.605, 19.953], [15.496, 23.137, 20.079], [15.615, 25.589, 19.796], [12.855, 12.019, 20.227], [8.697, 16.883, 20.061], [8.824, 19.417, 19.988], [9.121, 21.988, 19.787], [17.677, 24.362, 20.066], [17.735, 26.811, 20.232], [14.925, 13.214, 20.004], [7.901, 13.292, 21.985], [10.051, 14.493, 21.94], [10.176, 16.97, 22.011], [10.279, 19.435, 21.973], [10.415, 21.91, 22.009], [10.557, 24.399, 21.989], [10.665, 26.832, 22.05], [12.138, 13.302, 22.023], [12.23, 15.713, 22.016], [12.334, 18.2, 22.012], [12.51, 20.71, 22.029], [12.612, 23.133, 22.017], [12.724, 25.622, 21.989], [9.979, 12.034, 22.032], [14.279, 14.479, 22.007], [14.432, 16.999, 22.024], [14.564, 19.441, 21.997], [14.667, 21.892, 21.947], [14.815, 24.378, 22.035], [14.866, 26.801, 22.013], [8.0, 15.736, 22.006], [16.598, 18.205, 21.972], [16.745, 20.699, 21.978], [16.863, 23.127, 22.002], [16.938, 25.575, 22.044], [14.235, 12.055, 22.1], [7.149, 12.081, 24.002], [9.328, 13.314, 24.002], [9.437, 15.779, 24.002], [9.546, 18.244, 24.002], [9.655, 20.71, 24.002], [9.764, 23.175, 24.002], [9.873, 25.64, 24.002], [11.398, 12.081, 24.002], [11.507, 14.546, 24.002], [11.616, 17.012, 24.002], [11.725, 19.477, 24.002], [11.834, 21.942, 24.002], [11.943, 24.408, 24.002], [12.052, 26.873, 24.002], [13.577, 13.314, 24.002], [13.686, 15.779, 24.002], [13.795, 18.244, 24.002], [13.904, 20.71, 24.002], [14.013, 23.175, 24.002], [14.122, 25.64, 24.002], [15.756, 14.546, 24.002], [15.865, 17.012, 24.002], [15.974, 19.477, 24.002], [16.083, 21.942, 24.002], [16.192, 24.408, 24.002], [16.301, 26.873, 24.002], [8.674, 14.546, 26.004], [10.853, 15.779, 26.004], [10.962, 18.244, 26.004], [11.071, 20.71, 26.004], [11.18, 23.175, 26.004], [11.289, 25.64, 26.004], [8.565, 12.081, 26.004], [12.924, 14.546, 26.004], [13.032, 17.012, 26.004], [13.141, 19.477, 26.004], [13.25, 21.942, 26.004], [13.359, 24.408, 26.004], [13.468, 26.873, 26.004], [10.744, 13.314, 26.004], [15.102, 15.779, 26.004], [15.212, 18.244, 26.004], [15.32, 20.71, 26.004], [15.429, 23.175, 26.004], [15.538, 25.64, 26.004], [12.814, 12.081, 26.004], [8.783, 17.012, 26.004], [8.892, 19.477, 26.004], [9.001, 21.942, 26.004], [17.608, 24.408, 26.004], [17.717, 26.873, 26.004], [14.994, 13.314, 26.004]]}, "run_times": ["search of a film's placings with PET-MAD (264 atoms): 692 s on 16 vCPUs (AMD EPYC).", "r²SCAN+rVV10 relaxation of a slab, 3 runs (104 to 264 atoms): 178 to 3,285 s each on 60 vCPUs (AMD EPYC, Intel Xeon).", "r²SCAN+rVV10 relaxation of a slab, 2 runs (160 atoms): 213 to 1,164 s each on 16 vCPUs (AMD EPYC, Intel Xeon).", "r²SCAN+rVV10 levels of a slab (264 atoms): 452 s on 60 vCPUs (AMD EPYC)."]}